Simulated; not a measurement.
{"formula": "Cd3ZnF8", "space_group": "Pm-3m", "property": "refractive index and optical absorption", "method": {"name": "r²SCAN by independent particles, moved to HSE06's gap, without excitons, local fields, phonons or spin–orbit coupling", "program": "dft", "known_error": "In our tests on 54 crystals with direct gaps over 1.2 eV, it missed the refractive index measured below the gap by 3% on average, while Abbe numbers were about a quarter too high, and absorption near the edge was often only half the measured."}, "notes": ["The onsets rest on HSE06's gap, which is too narrow in such halides, and leave out excitons, which lower a real edge and so take back part of that error. In our tests on five, that gap lay from 1.5 eV under the measured edge of absorption to 0.3 above it.", "The remaining notes are on the crystal's structure and ground state.", "The gap of a halide in r²SCAN is typically 25 to 35% too narrow, by our tests."], "values": {"refractive_index_at_long_wavelengths": 1.59, "electronic_permittivity": 2.52, "refractive_index_at_589_nm": 1.6, "abbe_number": 66, "onset_of_direct_absorption_at_1_per_μm_eV": 6.04, "onset_above_band_gap_eV": 0.8, "onset_of_direct_absorption_at_10_per_μm_eV": 6.51, "direct_absorption_at_589_nm_per_μm": 0, "efficiency_of_an_ideal_solar_cell_0.5_μm_thick_by_direct_absorption_percent": 0.0}, "structure": {"cell": {"a": 5.292}, "sites": [["Cd", "3c", 0, 0.5, 0.5], ["Zn", "1a", 0, 0, 0], ["F", "8g", 0.2417, 0.2417, 0.2417]], "relaxed_in": "r²SCAN", "starting_structure": "a calculated one from the Alexandria database"}, "ground_state": {"method": "r²SCAN", "program": "dft", "energy_above_hull_meV_per_atom": 51, "magnetic_order": "none"}, "notes_on_the_results": {"notes": ["Every transition is moved up by 1.46 eV, which makes the least direct gap 5.37 eV, as in HSE06. The band gap in HSE06 is 5.24 eV, and without phonons nothing is absorbed between the two.", "The transition across r²SCAN's least direct gap, at Γ, is forbidden or nearly so: its Kane energy 2|p|²/m is under 0.01 eV. The first transition at that point whose mean Kane energy is 1 eV or more lies 0.95 eV higher.", "Direct absorption that is under 1 per μm, but can still matter in a thick piece, begins at the least direct gap of 5.37 eV.", "Up to 12 eV, the mean ε₂, smoothed by 0.1 eV, has a peak of 1.2 at 10.1 eV."]}, "run_times": {"this_property": ["HSE06 single point (12 atoms, 32 k-points): 9 s on 16 vCPUs (Intel Xeon).", "r²SCAN single point with independent-particle optics (12 atoms, 108 k-points, 98 bands, k·p interpolation between the k-points): 38 s on 4 vCPUs (Intel Xeon).", "r²SCAN single point with independent-particle optics (12 atoms, 108 k-points, 1 k-point for the optics, 21 empty bands): 8 s on 4 vCPUs (Intel Xeon).", "Together these used 5.5 vCPU-minutes."]}}